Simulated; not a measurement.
{"formula": "PbVO2(SeO3)F", "space_group": "Pbca", "property": "formation and cohesive energy", "units": {"formation energy": "eV per atom", "cohesive energy": "eV per atom"}, "notes": ["The measured volume is a single paper's, mostly at room temperature, and other papers' can differ from it by 1 or 2%.", "These energies are for 0 K, without zero-point motion, and without spin–orbit coupling unless their method names it.", "The starting structure is a measured one from the Crystallography Open Database, with 72 atoms in the primitive cell.", "The ground states with a U are in PBE+U (U = 2.4 eV on V).", "A method without structure_from relaxed the crystal itself. Its time sums all of its runs on this crystal, with any search of magnetic orders. A method with structure_from starts from that ground state, whose runs its time leaves out, and so does one with relaxed_again_from, which then relaxes the crystal by its own method. Runs on elements and free atoms, which many crystals share, are mostly left out too. Machines differ, so like runs' times can differ severalfold. K-points are counted before symmetry."], "calculated": {"the local density approximation": [{"method": "LDA", "program": "our DFT code", "notes": ["Its PAW files were made for PBE, and in tests two programs' LDA formation energies typically differed by 0.01 eV per atom, and by 0.02 in oxides."], "values": {"formation energy": -1.96}, "volume_above_measured_percent": -6.6, "vCPU_hours": 1.1, "longest_run": "Our DFT code, LDA single point with band energies (72 atoms, 12 k-points, bands at 48 k-points): 81 s on 16 vCPUs (Intel Xeon)"}], "GGAs": [{"method": "BLYP", "program": "our DFT code", "values": {"formation energy": -1.774}, "volume_above_measured_percent": 11.4, "vCPU_hours": 1.1, "longest_run": "Our DFT code, BLYP relaxation (72 atoms, 12 k-points, 12 steps): 74 s on 16 vCPUs (Intel Xeon)"}, {"method": "PBE", "program": "VASP 6.6.1", "values": {"formation energy": -1.71}, "volume_above_measured_percent": 6.1}, {"method": "PBE", "program": "our DFT code", "values": {"formation energy": -1.711}, "volume_above_measured_percent": 6.1, "vCPU_hours": 1.2, "longest_run": "Our DFT code, PBE single point (72 atoms, 12 k-points, spin-polarised): 1.9 min on 16 vCPUs (Intel Xeon)"}, {"method": "PBEsol", "program": "our DFT code", "values": {"formation energy": -1.751}, "volume_above_measured_percent": -1.2, "vCPU_hours": 1.1, "longest_run": "Our DFT code, PBEsol single point with band energies (72 atoms, 12 k-points, bands at 48 k-points): 65 s on 16 vCPUs (Intel Xeon)"}, {"method": "PBEsol", "program": "VASP 6.6.1", "values": {"formation energy": -1.753}, "volume_above_measured_percent": -1.1}, {"method": "revPBE", "program": "our DFT code", "values": {"formation energy": -1.592}, "volume_above_measured_percent": 16.3, "vCPU_hours": 1.2, "longest_run": "Our DFT code, revPBE relaxation (72 atoms, 12 k-points, 13 steps): 70 s on 16 vCPUs (Intel Xeon)"}, {"method": "RPBE", "program": "our DFT code", "caution": "Some of these results are doubtful; see the notes after them.", "values": {"formation energy": -1.598}, "volume_above_measured_percent": 21.0, "vCPU_hours": 1.5, "longest_run": "Our DFT code, RPBE single point with band energies (72 atoms, 8 k-points, bands at 52 k-points): 94 s on 16 vCPUs (Intel Xeon)", "notes_on_the_results": {"notes": ["Its relaxation moved far from the starting structure, so its bonding may differ from the real crystal's."]}}], "GGAs with dispersion forces": [{"method": "BEEF-vdW", "program": "VASP 6.6.1", "values": {"formation energy": -1.735}, "volume_above_measured_percent": 8.5}, {"method": "optB86b-vdW", "program": "VASP 6.6.1", "values": {"formation energy": -1.827}, "volume_above_measured_percent": -0.3}, {"method": "optB88-vdW", "program": "VASP 6.6.1", "values": {"formation energy": -1.884}, "volume_above_measured_percent": 0.7}, {"method": "PBE+D3", "program": "our DFT code", "values": {"formation energy": -1.719}, "volume_above_measured_percent": 1.2, "vCPU_hours": 1.3, "longest_run": "Our DFT code, PBE+D3 relaxation (72 atoms, 12 k-points, 8 steps): 1.8 min on 16 vCPUs (Intel Xeon)"}, {"method": "rev-vdW-DF2", "program": "VASP 6.6.1", "values": {"formation energy": -1.815}, "volume_above_measured_percent": 0.3}, {"method": "revPBE+D3", "program": "our DFT code", "values": {"formation energy": -1.615}, "volume_above_measured_percent": 2.0, "vCPU_hours": 1.1, "longest_run": "Our DFT code, revPBE+D3 relaxation (72 atoms, 54 k-points, 3 steps): 72 s on 16 vCPUs (Intel Xeon)"}, {"method": "rVV10", "program": "VASP 6.6.1", "values": {"formation energy": -1.848}, "volume_above_measured_percent": 1.8}, {"method": "vdW-DF-cx", "program": "VASP 6.6.1", "values": {"formation energy": -1.77}, "volume_above_measured_percent": -1.1}, {"method": "vdW-DF2", "program": "VASP 6.6.1", "values": {"formation energy": -1.928}, "volume_above_measured_percent": 8.2}, {"method": "vdW-DF3-opt2", "program": "VASP 6.6.1", "values": {"formation energy": -1.845}, "volume_above_measured_percent": -0.6}], "meta-GGAs": [{"method": "LAK", "program": "VASP 6.6.1", "values": {"formation energy": -1.937}, "volume_above_measured_percent": 2.6, "notes_on_the_results": {"notes": ["Its formation energy is from fcc Pb (space group Fm-3m), bcc V (space group Im-3m, antiferromagnetic in LAK, unlike the real metal), trigonal Se (space group P3_121), O₂ molecules and F₂ molecules."]}}, {"method": "MS2", "program": "VASP 6.6.1", "values": {"formation energy": -1.723}, "volume_above_measured_percent": -0.1}, {"method": "r²SCAN", "program": "our DFT code", "values": {"formation energy": -1.853, "cohesive energy": 4.64}, "volume_above_measured_percent": 0.1, "vCPU_hours": 0.92, "longest_run": "Our DFT code, r²SCAN relaxation (72 atoms, 54 k-points, 2 steps): 51 s on 16 vCPUs (Intel Xeon)"}, {"method": "r²SCAN", "program": "VASP 6.6.1", "values": {"formation energy": -1.862, "cohesive energy": 4.62}, "volume_above_measured_percent": 0.1}, {"method": "r²SCAN+D3", "program": "our DFT code", "values": {"formation energy": -1.861}, "volume_above_measured_percent": -1.7, "vCPU_hours": 1.8, "longest_run": "Our DFT code, r²SCAN+D3 single point with band energies (72 atoms, 12 k-points, bands at 48 k-points): 1.9 min on 16 vCPUs (Intel Xeon)"}, {"method": "r²SCAN+D4", "program": "our DFT code", "values": {"formation energy": -1.889}, "volume_above_measured_percent": -0.7, "vCPU_hours": 1.4, "longest_run": "Our DFT code, r²SCAN+D4 relaxation (72 atoms, 12 k-points, 15 steps): 95 s on 16 vCPUs (Intel Xeon)"}, {"method": "r²SCAN+rVV10", "program": "our DFT code", "values": {"formation energy": -1.891, "cohesive energy": 4.77}, "volume_above_measured_percent": -2.5, "vCPU_hours": 1.6, "longest_run": "Our DFT code, r²SCAN+rVV10 relaxation (72 atoms, 12 k-points, 11 steps): 77 s on 16 vCPUs (Intel Xeon)"}, {"method": "SCAN", "program": "VASP 6.6.1", "values": {"formation energy": -1.858}, "volume_above_measured_percent": -0.8, "notes_on_the_results": {"notes": ["Its formation energy is from fcc Pb (space group Fm-3m), bcc V (space group Im-3m, ferromagnetic in SCAN, unlike the real metal), trigonal Se (space group P3_121), O₂ molecules and F₂ molecules."]}}, {"method": "r²SCAN+rVV10, corrected for spin–orbit coupling", "program": "our DFT code", "structure_from": "r²SCAN+rVV10", "spin_orbit_shift_from": {"formation energy": "r²SCAN+rVV10+SOC in our DFT code"}, "values": {"formation energy": -1.849}, "vCPU_hours": 0.53, "longest_run": "Our DFT code, r²SCAN+rVV10+SOC single point with band energies (72 atoms, 8 k-points, bands at 12 k-points): 2.0 min on 16 vCPUs (Intel Xeon)"}, {"method": "r²SCAN, corrected for spin–orbit coupling", "program": "our DFT code", "structure_from": "r²SCAN", "spin_orbit_shift_from": {"formation energy": "r²SCAN+SOC in our DFT code"}, "values": {"formation energy": -1.81}, "vCPU_hours": 0.41, "longest_run": "Our DFT code, r²SCAN+SOC single point with band energies (72 atoms, 8 k-points, bands at 15 k-points): 93 s on 16 vCPUs (AMD EPYC)"}], "functionals with a Hubbard U": [{"method": "PBE+U", "program": "our DFT code", "is_fitted_to_such_measurements": true, "notes": ["The reference energies of O₂, F₂, Cl₂ and each metal with a U, and most values of U, were fitted to measured formation enthalpies, which may have included this crystal's."], "values": {"formation energy": -1.92}, "volume_above_measured_percent": 6.1, "vCPU_hours": 1.1, "longest_run": "Our DFT code, PBE+U single point with band energies (72 atoms, 36 k-points, bands at 28 k-points): 64 s on 16 vCPUs (Intel Xeon)"}], "hybrid functionals": [{"method": "B3LYP", "program": "our DFT code", "values": {}, "volume_above_measured_percent": 7.1, "vCPU_hours": 2.6, "longest_run": "Our DFT code, B3LYP relaxation (72 atoms, 4 k-points, 8 steps): 2.0 min on 32 vCPUs (AMD EPYC)"}, {"method": "HSE06", "program": "our DFT code", "values": {"formation energy": -1.723}, "volume_above_measured_percent": 3.2, "vCPU_hours": 2.7, "longest_run": "Our DFT code, HSE06 relaxation (72 atoms, 4 k-points, 8 steps): 2.4 min on 32 vCPUs (AMD EPYC)", "notes_on_the_results": {"notes": ["Its formation energy is from fcc Pb (space group Fm-3m), bcc V (space group Im-3m, ferromagnetic in the lowest state that our search found in HSE06, unlike the real metal; the moments lower it by about 35 meV per atom), trigonal Se (space group P3_121), O₂ molecules and F₂ molecules."]}}, {"method": "HSE06+D3", "program": "our DFT code", "values": {"formation energy": -1.705}, "volume_above_measured_percent": -2.2, "vCPU_hours": 3.5, "longest_run": "Our DFT code, HSE06+D3 relaxation (72 atoms, 8 k-points, 7 steps): 2.7 min on 32 vCPUs (AMD EPYC)", "notes_on_the_results": {"notes": ["Its formation energy is from fcc Pb (space group Fm-3m), bcc V (space group Im-3m, ferromagnetic in the lowest state that our search found in HSE06+D3, unlike the real metal; the moments lower it by about 35 meV per atom), trigonal Se (space group P3_121), O₂ molecules and F₂ molecules."]}}, {"method": "HSEsol", "program": "our DFT code", "values": {"formation energy": -1.77}, "volume_above_measured_percent": -2.2, "vCPU_hours": 16, "longest_run": "Our DFT code, HSEsol relaxation (72 atoms, 4 k-points, 10 steps): 23 min on 32 vCPUs (AMD EPYC)", "notes_on_the_results": {"notes": ["Its formation energy is from fcc Pb (space group Fm-3m), bcc V (space group Im-3m, ferromagnetic in the lowest state that our search found in HSEsol, unlike the real metal), trigonal Se (space group P3_121), O₂ molecules and F₂ molecules."]}}, {"method": "PBE0", "program": "our DFT code", "values": {}, "volume_above_measured_percent": 2.9, "vCPU_hours": 3.5, "longest_run": "Our DFT code, PBE0 relaxation (72 atoms, 4 k-points, 8 steps): 3.5 min on 32 vCPUs (Intel Xeon)"}, {"method": "r²SCAN0", "program": "our DFT code", "values": {}, "volume_above_measured_percent": -0.9, "vCPU_hours": 3.6, "longest_run": "Our DFT code, r²SCAN0 relaxation (72 atoms, 4 k-points, 9 steps): 3.3 min on 32 vCPUs (Intel Xeon)"}, {"method": "r²SCANh", "program": "our DFT code", "values": {}, "volume_above_measured_percent": -0.3, "vCPU_hours": 2.5, "longest_run": "Our DFT code, r²SCANh relaxation (72 atoms, 4 k-points, 6 steps): 82 s on 32 vCPUs (AMD EPYC)"}, {"method": "HSE06, corrected for spin–orbit coupling", "program": "our DFT code", "structure_from": "HSE06", "spin_orbit_shift_from": {"formation energy": "r²SCAN+SOC in our DFT code"}, "values": {"formation energy": -1.681}, "vCPU_hours": 2.5, "longest_run": "Our DFT code, HSE06+SOC single point (72 atoms, 4 k-points): 4.0 min on 32 vCPUs (AMD EPYC)", "notes_on_the_results": {"notes": ["Its formation energy is from fcc Pb (space group Fm-3m), bcc V (space group Im-3m, ferromagnetic in the lowest state that our search found in HSE06, unlike the real metal; the moments lower it by about 35 meV per atom), trigonal Se (space group P3_121), O₂ molecules and F₂ molecules."]}}]}, "without_a_value": [{"methods": ["AM05 in VASP"], "why": "It ran, and gave no value of this that we count. Its report says: Elemental O couldn't be calculated in AM05, so there is no formation energy."}, {"methods": ["r²SCAN in ABINIT"]}, {"methods": ["revTPSS in VASP"], "why": "It gave no result. It was stopped before it finished."}, {"methods": ["r²SCAN-L in VASP"], "why": "Our set-up doesn't run it."}, {"methods": ["OFR2 in VASP"], "why": "Our set-up doesn't run it."}]}